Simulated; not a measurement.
{"formula": "Ba2Au6Ga", "space_group": "P-3m1", "property": "electric field gradients and quadrupole couplings", "method": {"name": "r²SCAN", "program": "dft", "known_error": "These runs use's own PAW data, which differ from the ground state's."}, "notes": ["The gradients are for atoms at rest. Vzz is the tensor's principal value of largest size. A coupling is the size of eQVzz/h, for the isotope's tabulated quadrupole moment Q (Stone, IAEA, INDC(NDS)-0833, 2021).", "Spin–orbit coupling is left out, which can move the gradients at and beside Au. In our tests it moved some heavy elements' by next to nothing, and Bi's in Bi₂Se₃ by over half."], "caution": "Some of these results are doubtful; see the notes after them.", "structure": {"cell": {"a": 6.402, "c": 5.947}, "sites": [["Ba", "2d", "1/3", "2/3", 0.1698], ["Au", "6i", 0.1764, 0.8236, 0.6845], ["Ga", "1a", 0, 0, 0]], "relaxed_in": "r²SCAN", "starting_structure": "a calculated one from the Alexandria database"}, "values": {"sites": {"Ba": {"Vzz_1e21_V_per_m2": -2.96, "asymmetry": 0.0, "isotope": "137Ba", "quadrupole_coupling_size_MHz": 16.9, "highest_NQR_line_MHz": 8.45}, "Au": {"Vzz_1e21_V_per_m2": 11.9, "asymmetry": 0.91, "Vzz_axis": "at right angles to c", "isotope": "197Au", "quadrupole_coupling_size_MHz": 158, "highest_NQR_line_MHz": 89.1}, "Ga": {"Vzz_1e21_V_per_m2": -0.65, "asymmetry": 0.0, "isotope": "69Ga", "quadrupole_coupling_size_MHz": 2.7, "highest_NQR_line_MHz": 1.35}}}, "ground_state": {"method": "r²SCAN", "program": "dft", "energy_above_hull_meV_per_atom": 96, "magnetic_order": "none"}, "notes_on_the_results": {"notes": ["By Löwdin's projections in the DFT code, Au's d orbitals hold 9.73 electrons, and dxy + dx²−y² − (dxz + dyz)/2 − dz² is 0.00, with z along the axis of Vzz. These counts move charge from anions to cations, so they compare only between sites with like neighbours, and to about 0.03 electron. A positive imbalance makes Vzz more positive, but uneven p orbitals, which aren't counted, often outweigh it.", "The gradient at Au is less sure than the known error says. Those of linear gold(I) were 11 to 38% too small, and those of square-planar gold(III) up to 1.9 mm/s off, most of all where the measured one is near zero.", "At Ba and Ga, a coarser mesh of k-points may change the gradient by up to a quarter, or by 0.04 × 10²¹ V/m² where it is small.", "Where the asymmetry is near 1, Vzz's sign and axis say little."]}, "run_times": {"this_property": ["r²SCAN single point with electric field gradients (9 atoms, 2,250 k-points): 66 s on 4 vCPUs (Intel Xeon).", "r²SCAN single point with electric field gradients on a coarser k-mesh as a check (9 atoms, 1,125 k-points): 43 s on 4 vCPUs (Intel Xeon).", "r²SCAN single point (9 atoms, 486 k-points): 32 s on 4 vCPUs (AMD EPYC).", "Together these used 9.4 vCPU-minutes."]}}